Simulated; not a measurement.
{"formula": "Y2Au4ZnGa3", "space_group": "P-4m2", "property": "electric field gradients and quadrupole couplings", "method": {"name": "r²SCAN", "program": "dft", "known_error": "These runs use's own PAW data, which differ from the ground state's."}, "notes": ["The gradients are for atoms at rest. Vzz is the tensor's principal value of largest size. A coupling is the size of eQVzz/h, for the isotope's tabulated quadrupole moment Q (Stone, IAEA, INDC(NDS)-0833, 2021). A site's number counts its element's sites in the structure's order.", "Spin–orbit coupling is left out, which can move the gradients at and beside Au. In our tests it moved some heavy elements' by next to nothing, and Bi's in Bi₂Se₃ by over half."], "caution": "Some of these results are doubtful; see the notes after them.", "structure": {"cell": {"a": 4.299, "c": 10.556}, "sites": [["Y", "2g", 0, 0.5, 0.2518], ["Au", "1a", 0, 0, 0], ["Au", "1b", 0.5, 0.5, 0], ["Au", "2g", 0, 0.5, 0.6336], ["Zn", "1c", 0.5, 0.5, 0.5], ["Ga", "1d", 0, 0, 0.5], ["Ga", "2g", 0, 0.5, 0.8653]], "relaxed_in": "r²SCAN", "starting_structure": "a calculated one from the Alexandria database"}, "values": {"sites": {"Y": {"Vzz_1e21_V_per_m2": 3.01, "asymmetry": 0.27}, "Au1": {"Vzz_1e21_V_per_m2": -5.76, "asymmetry": 0.0, "Vzz_axis": "along c", "isotope": "197Au", "quadrupole_coupling_size_MHz": 76.1, "highest_NQR_line_MHz": 38.1}, "Au2": {"Vzz_1e21_V_per_m2": -5.32, "asymmetry": 0.0, "Vzz_axis": "along c", "isotope": "197Au", "quadrupole_coupling_size_MHz": 70.4, "highest_NQR_line_MHz": 35.2}, "Au3": {"Vzz_1e21_V_per_m2": -6.97, "asymmetry": 0.36, "Vzz_axis": "at right angles to c", "isotope": "197Au", "quadrupole_coupling_size_MHz": 92.2, "highest_NQR_line_MHz": 47.0}, "Zn": {"Vzz_1e21_V_per_m2": -1.15, "asymmetry": 0.0, "isotope": "67Zn", "quadrupole_coupling_size_MHz": 3.4, "highest_NQR_line_MHz": 1.02}, "Ga1": {"Vzz_1e21_V_per_m2": -0.77, "asymmetry": 0.0, "isotope": "69Ga", "quadrupole_coupling_size_MHz": 3.17, "highest_NQR_line_MHz": 1.58}, "Ga2": {"Vzz_1e21_V_per_m2": -0.7, "asymmetry": 0.81, "isotope": "69Ga", "quadrupole_coupling_size_MHz": 2.9, "highest_NQR_line_MHz": 1.6}}}, "ground_state": {"method": "r²SCAN", "program": "dft", "energy_above_hull_meV_per_atom": 15, "magnetic_order": "none"}, "notes_on_the_results": {"notes": ["At Au1, a coarser mesh of k-points changes the gradient by 8%.", "At Au2, a coarser mesh of k-points changes the gradient by 5%.", "At Au3, a coarser mesh of k-points changes the gradient by 6%.", "By Löwdin's projections in the DFT code, Au1's d orbitals hold 9.60 electrons, and dxy + dx²−y² − (dxz + dyz)/2 − dz² is +0.02, with z along the axis of Vzz; Au2's d orbitals hold 9.60 electrons, and dxy + dx²−y² − (dxz + dyz)/2 − dz² is +0.02, with z along the axis of Vzz; Au3's d orbitals hold 9.58 electrons, and dxy + dx²−y² − (dxz + dyz)/2 − dz² is +0.02, with z along the axis of Vzz. These counts move charge from anions to cations, so they compare only between sites with like neighbours, and to about 0.03 electron. A positive imbalance makes Vzz more positive, but uneven p orbitals, which aren't counted, often outweigh it.", "The gradient at Au1, Au2 and Au3 is less sure than the known error says. Those of linear gold(I) were 11 to 38% too small, and those of square-planar gold(III) up to 1.9 mm/s off, most of all where the measured one is near zero.", "At Y, Zn, Ga1 and Ga2, a coarser mesh of k-points may change the gradient by up to a quarter, or by 0.04 × 10²¹ V/m² where it is small.", "Where the asymmetry is near 1, Vzz's sign and axis say little."]}, "run_times": {"this_property": ["r²SCAN single point with electric field gradients (10 atoms, 1,960 k-points): 3.9 min on 4 vCPUs (Intel Xeon).", "r²SCAN single point with electric field gradients on a coarser k-mesh as a check (10 atoms, 968 k-points): 31 s on 4 vCPUs (Intel Xeon).", "r²SCAN single point (10 atoms, 432 k-points): 38 s on 4 vCPUs (AMD EPYC).", "Together these used 20 vCPU-minutes."]}}